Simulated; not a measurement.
{"material": "amorphous SiO₂/largely crystalline HfO₂ with an oxide layer of 75% Ti and 25% Be", "family": "dipole layers between amorphous silica and largely crystalline hafnia", "design": {"dopant": "Ti", "codopant": "Be", "share": 25}, "added_cations_1e14_per_cm2": {"Be": 1.81, "Ti": 5.44}, "method": "Learned potentials made this structure. NEP89 quenched the two films, and PET-MAD relaxed them, and then, with every mass set to 25 u, melted the middle of the stack at 5000 K, held it at 3200 K for 4.5 ps, cooled it to 1400 K in 9 ps and then to 100 K, and relaxed it. r²SCAN at 500 eV (PAW, Γ point, dipole correction) then relaxed it for up to 12 steps, towards 0.12 eV/Å. Atoms tagged 0 stayed where the potentials put them, and those tagged 2 moved as one body. The undoped stacks' and crystalline oxides' values were calculated beforehand in the DFT code, with the same PAW files. A threshold shift is the vacuum step of a blank, which is the same stack with a layer of HfO₂, less this stack's.", "check_against_measurements": "This method missed its check: for six elements, differences between mean shifts were 0.32 V off, where 0.25 was allowed and predicting no change gives 0.44. That supports a large change's direction, and not its size. The other quantities are unchecked. No measured shift was compared for Be. Measured with Ti alone, in other stacks: about +0.25 V for 1 nm of its oxide (Maeng et al., Applied Physics Letters 96, 082905, 2010).", "limits": "There is no silicon channel, gate metal or fixed charge, and the layer was put at the interface by hand. The potentials have no explicit long-range electrostatics. PET-MAD's energies favour large dipoles more than r²SCAN's do, so it probably exaggerates differences between layers. The slab's free faces can set its gap. The melt's height is fixed by an assumed volume for each oxide, which the added thickness mostly repeats.", "note": "This is one small glass. Its step scatters from glass to glass by 0.6 to 1.2 V, depending on the layer, so only the mean of many is a prediction. A state's shares are as the DFT code divides it among the atoms, and another division would give other shares.", "zero_of_the_shifts": "The blank only adds HfO₂ to HfO₂, which should shift nothing, yet its vacuum step lies 0.26 ± 0.05 V from that of the stack with no layer, for an unknown cause. So the zero of these shifts is unsure by about that much, and those from the blank were mostly more negative than the measured ones. This layer's mean shift is negative from the blank and positive from the stack with no layer, so the calculation doesn't show which way it moves a threshold.", "threshold_shift_of_all_cells_V": {"mean": -0.066, "standard_error": 0.066, "cells": 126, "mean_from_the_stack_with_no_layer": 0.199}, "r2SCAN": {"vacuum_step_hafnia_less_silica_eV": -2.058, "slab_gap_eV": 3.107, "highest_filled_state_shares": {"Si": 0.01, "O": 0.95, "Hf": 0.02, "Ti": 0.01, "Be": 0.0}, "lowest_empty_state_shares": {"Si": 0.0, "O": 0.18, "Hf": 0.03, "Ti": 0.78, "Be": 0.0}, "threshold_shift_V": 0.64, "largest_force_left_eV_per_angstrom": 0.118, "dopants": {"Be": {"effective_coordination_number": 3.19, "oxygen_bond_angstrom": 1.572, "share_of_its_oxygens_on_Si": 0.33, "share_of_its_oxygens_on_Hf": 0.67}, "Ti": {"effective_coordination_number": 4.28, "oxygen_bond_angstrom": 1.87, "share_of_its_oxygens_on_Si": 0.38, "share_of_its_oxygens_on_Hf": 0.5}}, "Si_O_Si_bridges": 41, "oxygens_on_one_Si": 14, "O_O_bonds": 0}, "structure_from_the_learned_potentials": {"cell_angstrom": [10.5, 10.5, 29.0], "elements": "Si O O Si Si Si Si O O Si Si O Si O O O O O O Si O O Si O O O O Si O Si O Si O O O O O O Si O O O Si O Si O Si Si O Si O Si Si O O Si O O O O O O O Si O Si O O O O O O O O O Hf Hf Hf O O O Hf O Hf O Hf O Hf Hf Hf O O O Hf O O Hf Hf O O Hf Hf O O O Hf O O Hf O O Hf O O O O O Hf Hf O O Hf O O Hf O O Hf Hf O O O O O O O O O O O Hf O O O Ti O O O O O O O Ti O O Be Be O O Ti Ti O O O Ti Ti", "tags": "0001100000110101011101100110010111110111010011111000110111100100101010101212122222122221221121121121212111221112112121221122122221112112112111221111111111111111111111", "positions_angstrom": [[0.76, 0.581, 6.118], [4.452, 4.374, 8.284], [8.65, 3.185, 7.008], [2.54, 4.052, 14.905], [9.792, 5.582, 10.387], [4.683, 7.5, 6.818], [5.706, 1.906, 6.211], [0.191, 9.733, 6.825], [2.17, 0.05, 5.466], [8.631, 1.666, 6.418], [7.266, 7.067, 10.95], [3.756, 7.724, 10.997], [9.533, 9.768, 7.968], [9.332, 4.584, 13.292], [4.379, 6.017, 6.205], [0.435, 5.153, 11.45], [1.183, 1.844, 7.044], [1.837, 1.258, 11.52], [8.422, 5.967, 11.212], [8.498, 0.739, 12.974], [5.341, 3.475, 5.946], [5.777, 10.298, 9.723], [5.542, 4.057, 15.167], [3.704, 10.429, 7.721], [3.813, 7.754, 8.174], [4.313, 1.588, 12.365], [10.212, 7.106, 9.921], [9.352, 4.511, 7.611], [2.787, 3.875, 6.308], [0.33, 5.164, 13.079], [4.206, 8.718, 5.828], [8.337, 4.832, 14.539], [10.159, 9.766, 9.452], [1.441, 7.695, 16.307], [7.927, 10.074, 13.948], [7.362, 0.767, 11.763], [7.197, 1.58, 5.668], [7.493, 8.698, 11.057], [3.241, 4.274, 9.435], [6.093, 6.795, 12.054], [8.646, 0.603, 7.661], [3.439, 3.574, 10.889], [1.56, 3.396, 7.255], [2.054, 3.38, 8.8], [3.084, 7.374, 9.545], [1.549, 4.24, 13.622], [0.464, 8.551, 10.161], [3.298, 1.953, 11.205], [1.829, 8.338, 9.366], [7.62, 7.162, 7.967], [9.89, 1.242, 5.425], [4.726, 0.668, 8.751], [6.517, 10.013, 11.154], [2.623, 2.502, 15.3], [8.622, 8.436, 7.964], [0.967, 0.105, 12.305], [6.925, 6.821, 9.388], [3.734, 1.353, 9.772], [4.091, 4.377, 14.477], [9.582, 4.357, 9.207], [0.354, 4.46, 6.976], [0.895, 9.101, 11.624], [4.675, 0.869, 5.491], [4.265, 4.461, 6.66], [9.916, 0.545, 12.257], [3.661, 10.243, 6.096], [2.751, 5.802, 9.633], [8.454, 5.859, 7.382], [0.39, 6.591, 13.89], [5.608, 1.663, 7.828], [6.827, 4.36, 14.194], [6.298, 7.531, 7.08], [2.557, 0.555, 17.499], [6.491, 1.515, 23.572], [7.492, 8.54, 19.828], [5.053, 1.514, 22.047], [2.476, 0.596, 15.424], [10.308, 5.009, 22.042], [6.165, 10.263, 21.76], [8.936, 5.008, 23.511], [3.639, 6.769, 21.567], [10.303, 1.513, 22.044], [5.744, 2.53, 15.773], [5.051, 8.515, 22.052], [3.637, 10.267, 21.564], [7.638, 10.262, 23.145], [8.898, 3.254, 21.559], [3.47, 6.996, 19.434], [7.641, 6.761, 23.145], [7.642, 3.258, 23.143], [0.376, 1.371, 16.115], [9.56, 8.834, 15.593], [3.68, 8.519, 23.524], [0.638, 4.893, 17.834], [7.58, 1.345, 19.123], [8.891, 6.764, 21.56], [3.668, 10.453, 19.243], [8.749, 10.216, 19.417], [1.239, 8.514, 23.572], [7.464, 4.93, 19.781], [2.388, 6.764, 23.149], [8.618, 3.171, 19.414], [6.174, 3.262, 21.751], [10.02, 1.542, 19.932], [8.017, 9.408, 17.663], [3.54, 3.056, 19.538], [0.925, 3.261, 21.752], [6.497, 5.01, 23.572], [0.882, 1.547, 18.277], [3.517, 9.139, 16.098], [1.931, 3.489, 18.443], [2.39, 3.261, 23.146], [1.733, 6.334, 18.775], [2.369, 8.773, 19.228], [0.918, 6.763, 21.759], [4.826, 8.601, 19.798], [0.916, 10.264, 21.758], [8.549, 6.694, 19.456], [2.386, 10.265, 23.148], [8.932, 8.513, 23.515], [6.991, 6.734, 18.084], [6.214, 8.6, 18.152], [3.681, 1.514, 23.521], [3.646, 3.26, 21.563], [6.02, 4.917, 18.235], [6.166, 6.764, 21.761], [1.245, 5.011, 23.572], [10.302, 8.514, 22.044], [5.057, 5.011, 22.048], [10.016, 4.994, 19.728], [4.884, 3.094, 18.081], [10.041, 8.243, 19.862], [8.888, 10.264, 21.558], [4.488, 5.104, 19.743], [10.488, 10.174, 18.24], [6.492, 8.513, 23.575], [2.293, 1.394, 19.794], [5.317, 0.094, 17.865], [1.239, 1.517, 23.573], [4.796, 1.491, 20.017], [0.726, 8.288, 18.206], [9.982, 3.087, 17.868], [3.685, 5.012, 23.517], [8.931, 1.508, 23.517], [3.239, 7.414, 15.935], [8.453, 6.38, 15.046], [1.917, 4.999, 16.114], [9.884, 6.671, 17.563], [6.222, 8.96, 15.956], [4.426, 0.265, 14.641], [7.326, 3.413, 17.789], [9.108, 4.027, 15.745], [7.907, 9.737, 15.752], [3.894, 7.376, 14.137], [8.777, 1.979, 14.0], [4.739, 0.432, 13.171], [4.903, 9.693, 15.609], [4.283, 7.148, 17.586], [5.629, 5.154, 16.336], [10.054, 7.167, 15.454], [9.285, 2.186, 15.741], [1.57, 10.432, 13.793], [7.899, 1.062, 16.349], [5.363, 9.612, 12.346], [6.238, 1.872, 17.435], [4.668, 7.792, 12.531]]}, "structure_after_r2SCAN": {"cell_angstrom": [10.5, 10.5, 29.0], "elements": "Si O O Si Si Si Si O O Si Si O Si O O O O O O Si O O Si O O O O Si O Si O Si O O O O O O Si O O O Si O Si O Si Si O Si O Si Si O O Si O O O O O O O Si O Si O O O O O O O O O Hf Hf Hf O O O Hf O Hf O Hf O Hf Hf Hf O O O Hf O O Hf Hf O O Hf Hf O O O Hf O O Hf O O Hf O O O O O Hf Hf O O Hf O O Hf O O Hf Hf O O O O O O O O O O O Hf O O O Ti O O O O O O O Ti O O Be Be O O Ti Ti O O O Ti Ti", "tags": "0001100000110101011101100110010111110111010011111000110111100100101010101212122222122221221121121121212111221112112121221122122221112112112111221111111111111111111111", "positions_angstrom": [[0.76, 0.581, 6.118], [4.452, 4.374, 8.284], [8.65, 3.185, 7.008], [2.565, 3.778, 14.717], [9.745, 5.552, 10.38], [4.683, 7.5, 6.818], [5.706, 1.906, 6.211], [0.191, 9.733, 6.825], [2.17, 0.05, 5.466], [8.631, 1.666, 6.418], [7.239, 6.999, 10.935], [3.67, 7.81, 10.934], [9.533, 9.768, 7.968], [9.404, 4.272, 13.094], [4.379, 6.017, 6.205], [0.472, 5.102, 11.329], [1.183, 1.844, 7.044], [1.824, 1.206, 11.459], [8.39, 5.901, 11.256], [8.484, 0.616, 12.856], [5.341, 3.475, 5.946], [5.764, 10.235, 9.669], [5.566, 3.758, 14.887], [3.704, 10.429, 7.721], [3.813, 7.754, 8.174], [4.246, 1.505, 12.428], [10.081, 7.094, 9.929], [9.352, 4.511, 7.611], [2.787, 3.875, 6.308], [0.383, 4.912, 12.929], [4.206, 8.718, 5.828], [8.386, 4.536, 14.316], [10.154, 9.758, 9.447], [1.361, 7.412, 16.112], [7.947, 9.89, 13.771], [7.339, 0.704, 11.673], [7.197, 1.58, 5.668], [7.466, 8.627, 11.03], [3.256, 4.248, 9.445], [5.994, 6.725, 11.957], [8.646, 0.603, 7.661], [3.444, 3.539, 10.901], [1.56, 3.396, 7.255], [2.054, 3.38, 8.8], [3.037, 7.348, 9.499], [1.588, 3.953, 13.424], [0.417, 8.486, 10.094], [3.294, 1.92, 11.226], [1.711, 8.181, 9.221], [7.62, 7.162, 7.967], [9.89, 1.242, 5.425], [4.726, 0.668, 8.751], [6.488, 9.939, 11.098], [2.604, 2.256, 15.21], [8.622, 8.436, 7.964], [0.959, 0.024, 12.183], [6.937, 6.752, 9.371], [3.774, 1.344, 9.801], [4.104, 4.075, 14.234], [9.582, 4.357, 9.207], [0.354, 4.46, 6.976], [0.938, 9.019, 11.524], [4.675, 0.869, 5.491], [4.265, 4.461, 6.66], [9.909, 0.457, 12.152], [3.661, 10.243, 6.096], [2.788, 5.776, 9.668], [8.454, 5.859, 7.382], [0.421, 6.299, 13.783], [5.608, 1.663, 7.828], [6.886, 4.029, 13.96], [6.298, 7.531, 7.08], [2.438, 0.2, 17.319], [6.374, 1.129, 23.312], [7.385, 8.158, 19.584], [4.936, 1.128, 21.786], [2.466, 0.342, 15.27], [10.191, 4.624, 21.782], [6.048, 9.877, 21.5], [8.818, 4.622, 23.25], [3.522, 6.384, 21.307], [10.186, 1.128, 21.784], [5.746, 2.229, 15.493], [4.933, 8.13, 21.792], [3.52, 9.881, 21.304], [7.521, 9.877, 22.884], [8.78, 2.868, 21.299], [3.356, 6.616, 19.175], [7.524, 6.376, 22.885], [7.524, 2.873, 22.882], [0.302, 1.089, 15.932], [9.512, 8.554, 15.408], [3.562, 8.133, 23.264], [0.536, 4.541, 17.533], [7.461, 0.992, 18.886], [8.774, 6.378, 21.3], [3.564, 10.077, 18.992], [8.635, 9.855, 19.168], [1.122, 8.129, 23.312], [7.342, 4.562, 19.541], [2.271, 6.378, 22.889], [8.493, 2.811, 19.178], [6.057, 2.876, 21.491], [9.9, 1.181, 19.697], [7.931, 9.049, 17.445], [3.445, 2.692, 19.267], [0.807, 2.876, 21.491], [6.379, 4.624, 23.312], [0.777, 1.2, 18.091], [3.466, 8.828, 15.995], [1.808, 3.135, 18.209], [2.273, 2.876, 22.886], [1.62, 5.964, 18.526], [2.269, 8.4, 19.024], [0.8, 6.378, 21.498], [4.735, 8.24, 19.522], [0.798, 9.879, 21.498], [8.469, 6.321, 19.2], [2.269, 9.879, 22.888], [8.814, 8.128, 23.255], [6.938, 6.358, 17.821], [6.148, 8.187, 17.898], [3.564, 1.128, 23.261], [3.529, 2.874, 21.303], [5.919, 4.566, 17.982], [6.049, 6.379, 21.501], [1.127, 4.625, 23.312], [10.185, 8.129, 21.784], [4.94, 4.625, 21.788], [9.904, 4.62, 19.452], [4.8, 2.74, 17.808], [9.93, 7.879, 19.62], [8.77, 9.879, 21.298], [4.378, 4.719, 19.5], [10.386, 9.828, 18.02], [6.374, 8.127, 23.315], [2.196, 1.035, 19.585], [5.177, -0.286, 17.444], [1.121, 1.131, 23.313], [4.702, 1.101, 19.728], [0.641, 7.959, 17.979], [9.854, 2.707, 17.64], [3.568, 4.627, 23.257], [8.814, 1.123, 23.257], [3.157, 7.133, 15.727], [8.4, 6.109, 14.753], [1.941, 4.736, 15.916], [9.8, 6.344, 17.314], [6.174, 8.627, 15.719], [4.407, 0.028, 14.625], [7.253, 3.078, 17.515], [9.207, 3.859, 15.592], [7.848, 9.424, 15.536], [3.755, 7.144, 13.946], [8.712, 1.822, 13.922], [4.735, 0.317, 13.167], [4.881, 9.565, 15.77], [4.223, 6.725, 17.361], [5.648, 4.82, 16.079], [9.972, 6.874, 15.261], [9.239, 1.947, 15.669], [1.549, 10.263, 13.658], [7.852, 0.74, 16.181], [5.343, 9.555, 12.291], [6.18, 1.549, 17.141], [4.597, 7.745, 12.45]]}, "run_times": ["melt and quench of 2 cells with the learned potential PET-MAD, 64 runs (166 atoms): 2,324 to 5,666 s each on 4 vCPUs (AMD EPYC, Intel Xeon).", "r²SCAN relaxation, 128 runs (166 atoms): 115 to 806 s each on 16 vCPUs (AMD EPYC, Intel Xeon).", "HSE06 single point, 4 runs (166 atoms): 637 to 804 s each on 16 vCPUs (AMD EPYC, Intel Xeon)."]}